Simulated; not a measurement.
{"formula": "ZrTiGe", "space_group": "P4/nmm", "property": "magnetic ground state among collinear orders", "method": {"name": "r²SCAN", "program": "dft", "known_error": "On metals with no moment on V to Ni or in an f shell in our tests, it told rightly whether a magnet has a net moment or is an antiferromagnet in 4 of 7, gave moments to 7 of 18 that have no magnetic order, and made weak magnets' moments several times too large. Its competing phases and elements may have used any of our builds. Put on one zero, their energies agreed within 0.13 meV per atom in nine of ten, but about one magnetic run in fifty ended in another state."}, "notes": ["The moments are spins alone, and a site's is that within a sphere whose radius is about 0.4 of its atom's shortest bond.", "r²SCAN can give a metal moments that are too large, or that the real one lacks, and can choose the wrong order."], "caution": "Some of these results are doubtful; see the notes after them.", "values": {"magnetic_order": "antiferromagnetic", "kind_of_order_is_decided_in_this_method": true, "net_moment_μB_per_formula_unit": 0.0, "site_moments_μB": {"Ti": [0.71, -0.71]}, "list_of_orders": [{"order": "the ground state's order (spins opposed in 1/4 of the Ti–Ti pairs at 2.72 Å, half at 3.84 Å and none at 7.43 Å)", "energy_meV_per_magnetic_atom": -3.6}, {"order": "parallel spins", "energy_meV_per_magnetic_atom": 0}, {"order": "spins opposed in none of the Ti–Ti pairs at 2.72 Å, none at 3.84 Å and all at 7.43 Å", "energy_meV_per_magnetic_atom": 1.6}, {"order": "spins opposed in half of the Ti–Ti pairs at 2.72 Å, half at 3.84 Å and none at 7.43 Å", "energy_meV_per_magnetic_atom": 22}]}, "structure": {"origin_choice": 2, "cell": {"a": 3.834, "c": 7.442}, "sites": [["Zr", "2c", 0.25, 0.25, 0.359], ["Ti", "2a", 0.75, 0.25, 0], ["Ge", "2c", 0.25, 0.25, 0.741]], "relaxed_in": "r²SCAN", "starting_structure": "a calculated one from the Alexandria database"}, "ground_state": {"method": "r²SCAN", "program": "dft", "energy_above_hull_meV_per_atom": 0}, "notes_on_the_results": {"notes": ["By their coarse meshes of k-points, the list's energies can be several meV off.", "Learned potentials relaxed some other structures of this formula and put them higher, and DFT didn't calculate them, so one may still be lower.", "Spins are opposed in 1/4 of the Ti–Ti pairs at 2.71 Å and in half at 3.83 Å. The spins form (110) layers 2.7 Å apart, two up and two down.", "This is the lowest state found from 11 collinear starts. The list's distances and energies, per Ti, are from rougher runs with fewer k-points, on the structure relaxed from parallel spins. With the two compared states relaxed and with the full k-points, this state lies 5.8 meV per Ti below parallel spins. The list leaves out further states, from +24 up.", "By our own fit to the orders' energies, the couplings compete. So a non-collinear order, which this search leaves out, is likely to be lower.", "In its magnetic order, a distortion strains the crystal by up to 0.3% and shifts atoms by up to 0.02 Å, which is averaged out in the structure that is given."]}}